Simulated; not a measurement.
{"series": "3.76 guests per nm² at the asymmetric 35.4° boundary (1 -4 1)/(-11 -4 5) (Σ27) of Al3Sc (L12)", "what_changes": "the guest", "about": "These values are gathered from the members' own records, and the series may have further members that aren't given here. A pair of members is compared in the methods that have both. The methods disagree on it if two put it in opposite orders, each by more than any stated margin, and it's otherwise too close to tell if one is within that margin. Signs are counted likewise. A percentage is null where the mean size is within the margin. Agreement between methods doesn't show that they're right.", "quantities": [{"quantity": "the added specific resistance at 300 K, in fΩ m²", "methods_and_checks": ["Plane-wave DFT, of one flat boundary in a small repeat, which r²SCAN relaxed from learned potentials' proposals. Clean, it has about 1.8 fΩ m² in r²SCAN. A resistance is from the Landauer transmission, and leaves out the perfect crystals' ballistic one. We found no usable measurement of what a known amount of an impurity adds to a boundary's resistance. On elemental metals' clean boundaries this method missed its lab check, as in earlier studies, since real polycrystals resisted up to several times as much. These energies haven't been compared with measurements."], "members": [{"member": "Al in place of Sc", "note": "The added resistance includes any change of the host's own form, which wasn't told apart from the guests' effect.", "r²SCAN": -0.023, "PBEsol": -0.026, "LAK": -0.023}, {"member": "Sc in place of Al", "note": "The added resistance includes any change of the host's own form, which wasn't told apart from the guests' effect.", "r²SCAN": 0.31, "PBEsol": 0.33, "LAK": 0.3}], "agreement": {"margin": 0.03, "all methods": {"on_each_member's_sign": {"agree": 1, "disagree": 0, "too_close_to_tell": 1}, "on_each_pair's_order": {"agree": 1, "disagree": 0}}, "PBEsol against r²SCAN": {"on_each_member's_sign": {"agree": 1, "disagree": 0, "too_close_to_tell": 1}, "on_each_pair's_order": {"agree": 1, "disagree": 0}, "mean_difference": 0.0085, "mean_absolute_difference_as_percent_of_the_mean_size": 6.9, "mean_absolute_difference_in_changes_between_members_as_percent_of_their_mean_size": 6.9}, "LAK against r²SCAN": {"on_each_member's_sign": {"agree": 1, "disagree": 0, "too_close_to_tell": 1}, "on_each_pair's_order": {"agree": 1, "disagree": 0}, "mean_difference": -0.005, "mean_absolute_difference_as_percent_of_the_mean_size": 3.0, "mean_absolute_difference_in_changes_between_members_as_percent_of_their_mean_size": 3.0}}}, {"quantity": "the segregation energy from the bulk, in eV for each guest, which favours the boundary if negative", "methods_and_checks": ["Plane-wave DFT, of one flat boundary in a small repeat, which r²SCAN relaxed from learned potentials' proposals. Clean, it has about 1.8 fΩ m² in r²SCAN. A resistance is from the Landauer transmission, and leaves out the perfect crystals' ballistic one. We found no usable measurement of what a known amount of an impurity adds to a boundary's resistance. On elemental metals' clean boundaries this method missed its lab check, as in earlier studies, since real polycrystals resisted up to several times as much. These energies haven't been compared with measurements."], "members": [{"member": "Al in place of Sc", "note": "The added resistance includes any change of the host's own form, which wasn't told apart from the guests' effect.", "r²SCAN": -1.2, "PBEsol": -1.14, "RPBE": -1.0}, {"member": "Sc in place of Al", "note": "The added resistance includes any change of the host's own form, which wasn't told apart from the guests' effect.", "r²SCAN": -1.3, "PBEsol": -1.15, "RPBE": -1.1}], "agreement": {"margin": 0.1, "all methods": {"on_each_member's_sign": {"agree": 2, "disagree": 0}, "on_each_pair's_order": {"agree": 0, "disagree": 0, "too_close_to_tell": 1}}, "PBEsol against r²SCAN": {"on_each_member's_sign": {"agree": 2, "disagree": 0}, "on_each_pair's_order": {"agree": 0, "disagree": 0, "too_close_to_tell": 1}, "mean_difference": 0.105, "mean_absolute_difference_as_percent_of_the_mean_size": 8.4, "mean_absolute_difference_in_changes_between_members_as_percent_of_their_mean_size": 90.0}, "RPBE against r²SCAN": {"on_each_member's_sign": {"agree": 2, "disagree": 0}, "on_each_pair's_order": {"agree": 0, "disagree": 0, "too_close_to_tell": 1}, "mean_difference": 0.2, "mean_absolute_difference_as_percent_of_the_mean_size": 16.0, "mean_absolute_difference_in_changes_between_members_as_percent_of_their_mean_size": 0.0}}}]}